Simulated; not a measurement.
{"series": "On amorphous HfOF₂, a reagent hands one CH₃ to one Hf atom, and leaves with one of the surface's halogen atoms", "what_changes": "the reagent", "about": "These values are gathered from the members' own records, and the series may have further members that aren't given here. A pair of members is compared in the methods that have both. The methods disagree on it if two put it in opposite orders, each by more than any stated margin, and it's otherwise too close to tell if one is within that margin. Signs are counted likewise. A percentage is null where the mean size is within the margin. Agreement between methods doesn't show that they're right.", "quantities": [{"quantity": "the barrier from the lowest earlier minimum on the surface to the saddle, in eV", "methods_and_checks": ["A model of a step in thermal atomic layer etching. Materials and reagents are varied systematically, so this pair needn't be a known or workable etch. A star marks what is bound to the surface. Each gas is the one written molecule, though some would condense or form dimers, as those of Al and Ga do strongly. Plane-wave PAW DFT on slabs in the DFT code, with no zero-point terms. A learned potential proposed the structures, r²SCAN+rVV10 converged them, and any other method is a single point on those. This sort missed our check against the temperatures at which chlorosilanes begin to exchange Cl for F on fluoride powders, which tests only an order. Over 14 cases, the path's highest point over the free reagent in r²SCAN+rVV10 put 16 of 22 like pairs (73%) in the measured order, where the mark was 75% and chance gives 50%. No other reagent or sort of surface was tested. Si(CH₃)₄, which doesn't react, lay above SiCl₄ on 5 of the 5 fluorides that have both values, where the mark was 5 of 6. No single step's measured barrier was found. RPBE has no dispersion term, so can put a state that dispersion binds, as it does a large adsorbed molecule, far too high. The methods' agreement is therefore also counted without it. A search with twice the effort and another seed led DFT to a highest saddle or a product over 0.1 eV lower in 8 of 28 repeated cases (by up to 1.19 eV), and to another sort of outcome in 3. On bare oxides alone, it found a lower one in 4 of 7. "], "members": [{"member": "Al(CH₃)₃", "note": "F* + Al(CH₃)₃ → CH₃* + AlF(CH₃)₂. Al goes to a terminal F of the same Hf atom. The Al–F bond is already made at the path's start, and its forming may have a barrier. In r²SCAN+rVV10 this path's own products lie 1.2 eV above the saddle. No path was converged up to one of its minima, so a higher saddle may lie there. Its starting surface lies 0.2 eV above its lowest form. Its own record lists a doubt. It counts from the gas bound at another site.", "r²SCAN+rVV10": 0.48, "HSE06-D3(BJ)": 0.6, "rev-vdW-DF2": 0.5, "RPBE": 0.33, "ωB97M-V": 0.5}, {"member": "AlCl(CH₃)₂", "note": "F* + AlCl(CH₃)₂ → CH₃* + AlFCl(CH₃). Al goes to a terminal F of the same Hf atom. The Al–F bond is already made at the path's start, and its forming may have a barrier. In r²SCAN+rVV10 this path's own products lie 1.2 eV above the saddle. No path was converged up to one of its minima, so a higher saddle may lie there. In r²SCAN+rVV10 another proposed path, which wasn't followed, has a saddle 0.5 eV lower. Its starting surface lies 0.2 eV above its lowest form. Its own record lists a doubt. It counts from the gas bound at another site.", "r²SCAN+rVV10": 1.21, "HSE06-D3(BJ)": 1.34, "rev-vdW-DF2": 1.25, "RPBE": 1.19, "ωB97M-V": 1.24}, {"member": "Si(CH₃)₄", "note": "F* + Si(CH₃)₄ → CH₃* + SiF(CH₃)₃. Si goes to a terminal F of the same Hf atom. No path was converged up to one of its minima, so a higher saddle may lie there. Its starting surface lies 0.2 eV above its lowest form. Its own record lists a doubt. It counts from the gas bound at another site.", "r²SCAN+rVV10": 2.04, "HSE06-D3(BJ)": 2.12, "rev-vdW-DF2": 1.96, "RPBE": 2.01, "ωB97M-V": 2.03}], "agreement": {"margin": 0.03, "all methods but RPBE": {"on_each_member's_sign": {"agree": 3, "disagree": 0}, "on_each_pair's_order": {"agree": 3, "disagree": 0}}, "all methods": {"on_each_member's_sign": {"agree": 3, "disagree": 0}, "on_each_pair's_order": {"agree": 3, "disagree": 0}}, "HSE06-D3(BJ) against r²SCAN+rVV10": {"on_each_member's_sign": {"agree": 3, "disagree": 0}, "on_each_pair's_order": {"agree": 3, "disagree": 0}, "mean_difference": 0.11, "mean_absolute_difference_as_percent_of_the_mean_size": 8.8, "mean_absolute_difference_in_changes_between_members_as_percent_of_their_mean_size": 3.2}, "rev-vdW-DF2 against r²SCAN+rVV10": {"on_each_member's_sign": {"agree": 3, "disagree": 0}, "on_each_pair's_order": {"agree": 3, "disagree": 0}, "mean_difference": -0.00667, "mean_absolute_difference_as_percent_of_the_mean_size": 3.8, "mean_absolute_difference_in_changes_between_members_as_percent_of_their_mean_size": 7.7}, "ωB97M-V against r²SCAN+rVV10": {"on_each_member's_sign": {"agree": 3, "disagree": 0}, "on_each_pair's_order": {"agree": 3, "disagree": 0}, "mean_difference": 0.0133, "mean_absolute_difference_as_percent_of_the_mean_size": 1.6, "mean_absolute_difference_in_changes_between_members_as_percent_of_their_mean_size": 2.6}, "RPBE against r²SCAN+rVV10": {"on_each_member's_sign": {"agree": 3, "disagree": 0}, "on_each_pair's_order": {"agree": 3, "disagree": 0}, "mean_difference": -0.0667, "mean_absolute_difference_as_percent_of_the_mean_size": 5.4, "mean_absolute_difference_in_changes_between_members_as_percent_of_their_mean_size": 8.3}}}, {"quantity": "the largest rise on the whole way from the reactants to the products, any desorption included, in eV", "methods_and_checks": ["A model of a step in thermal atomic layer etching. Materials and reagents are varied systematically, so this pair needn't be a known or workable etch. A star marks what is bound to the surface. Each gas is the one written molecule, though some would condense or form dimers, as those of Al and Ga do strongly. Plane-wave PAW DFT on slabs in the DFT code, with no zero-point terms. A learned potential proposed the structures, r²SCAN+rVV10 converged them, and any other method is a single point on those. This sort missed our check against the temperatures at which chlorosilanes begin to exchange Cl for F on fluoride powders, which tests only an order. Over 14 cases, the path's highest point over the free reagent in r²SCAN+rVV10 put 16 of 22 like pairs (73%) in the measured order, where the mark was 75% and chance gives 50%. No other reagent or sort of surface was tested. Si(CH₃)₄, which doesn't react, lay above SiCl₄ on 5 of the 5 fluorides that have both values, where the mark was 5 of 6. No single step's measured barrier was found. RPBE has no dispersion term, so can put a state that dispersion binds, as it does a large adsorbed molecule, far too high. The methods' agreement is therefore also counted without it. A search with twice the effort and another seed led DFT to a highest saddle or a product over 0.1 eV lower in 8 of 28 repeated cases (by up to 1.19 eV), and to another sort of outcome in 3. On bare oxides alone, it found a lower one in 4 of 7. "], "members": [{"member": "Al(CH₃)₃", "note": "F* + Al(CH₃)₃ → CH₃* + AlF(CH₃)₂. Al goes to a terminal F of the same Hf atom. The Al–F bond is already made at the path's start, and its forming may have a barrier. In r²SCAN+rVV10 this path's own products lie 1.2 eV above the saddle. No path was converged up to one of its minima, so a higher saddle may lie there. Its starting surface lies 0.2 eV above its lowest form. In r²SCAN+rVV10 it is the leaving molecule's desorption (with any later settling of the surface), after the exchange, from the most strongly bound state that a separate search found, into which no path was calculated. Along the path alone it's 2.04 eV. Its own record lists a doubt.", "r²SCAN+rVV10": 2.39, "HSE06-D3(BJ)": 2.29, "rev-vdW-DF2": 1.96, "RPBE": 1.03, "ωB97M-V": 2.38}, {"member": "AlCl(CH₃)₂", "note": "F* + AlCl(CH₃)₂ → CH₃* + AlFCl(CH₃). Al goes to a terminal F of the same Hf atom. The Al–F bond is already made at the path's start, and its forming may have a barrier. In r²SCAN+rVV10 this path's own products lie 1.2 eV above the saddle. No path was converged up to one of its minima, so a higher saddle may lie there. In r²SCAN+rVV10 another proposed path, which wasn't followed, has a saddle 0.5 eV lower. Its starting surface lies 0.2 eV above its lowest form. Its own record lists a doubt.", "r²SCAN+rVV10": 2.58, "HSE06-D3(BJ)": 2.45, "rev-vdW-DF2": 2.16, "RPBE": 1.19, "ωB97M-V": 2.55}, {"member": "Si(CH₃)₄", "note": "F* + Si(CH₃)₄ → CH₃* + SiF(CH₃)₃. Si goes to a terminal F of the same Hf atom. No path was converged up to one of its minima, so a higher saddle may lie there. Its starting surface lies 0.2 eV above its lowest form. Its own record lists a doubt. It counts from the gas bound at another site.", "r²SCAN+rVV10": 2.04, "HSE06-D3(BJ)": 2.12, "rev-vdW-DF2": 1.96, "RPBE": 2.31, "ωB97M-V": 2.03}], "agreement": {"margin": 0.03, "all methods but RPBE": {"on_each_member's_sign": {"agree": 3, "disagree": 0}, "on_each_pair's_order": {"agree": 2, "disagree": 0, "too_close_to_tell": 1}}, "all methods": {"on_each_member's_sign": {"agree": 3, "disagree": 0}, "on_each_pair's_order": {"agree": 1, "disagree": 2}}, "HSE06-D3(BJ) against r²SCAN+rVV10": {"on_each_member's_sign": {"agree": 3, "disagree": 0}, "on_each_pair's_order": {"agree": 3, "disagree": 0}, "mean_difference": -0.05, "mean_absolute_difference_as_percent_of_the_mean_size": 4.4, "mean_absolute_difference_in_changes_between_members_as_percent_of_their_mean_size": 38.9}, "rev-vdW-DF2 against r²SCAN+rVV10": {"on_each_member's_sign": {"agree": 3, "disagree": 0}, "on_each_pair's_order": {"agree": 2, "disagree": 0, "too_close_to_tell": 1}, "mean_difference": -0.31, "mean_absolute_difference_as_percent_of_the_mean_size": 13.3, "mean_absolute_difference_in_changes_between_members_as_percent_of_their_mean_size": 64.8}, "ωB97M-V against r²SCAN+rVV10": {"on_each_member's_sign": {"agree": 3, "disagree": 0}, "on_each_pair's_order": {"agree": 3, "disagree": 0}, "mean_difference": -0.0167, "mean_absolute_difference_as_percent_of_the_mean_size": 0.7, "mean_absolute_difference_in_changes_between_members_as_percent_of_their_mean_size": 3.7}, "RPBE against r²SCAN+rVV10": {"on_each_member's_sign": {"agree": 3, "disagree": 0}, "on_each_pair's_order": {"agree": 1, "disagree": 2}, "mean_difference": -0.827, "mean_absolute_difference_as_percent_of_the_mean_size": 43.1, "mean_absolute_difference_in_changes_between_members_as_percent_of_their_mean_size": 307.4}}}, {"quantity": "the saddle's energy from the gas, in eV", "methods_and_checks": ["A model of a step in thermal atomic layer etching. Materials and reagents are varied systematically, so this pair needn't be a known or workable etch. A star marks what is bound to the surface. Each gas is the one written molecule, though some would condense or form dimers, as those of Al and Ga do strongly. Plane-wave PAW DFT on slabs in the DFT code, with no zero-point terms. A learned potential proposed the structures, r²SCAN+rVV10 converged them, and any other method is a single point on those. This sort missed our check against the temperatures at which chlorosilanes begin to exchange Cl for F on fluoride powders, which tests only an order. Over 14 cases, the path's highest point over the free reagent in r²SCAN+rVV10 put 16 of 22 like pairs (73%) in the measured order, where the mark was 75% and chance gives 50%. No other reagent or sort of surface was tested. Si(CH₃)₄, which doesn't react, lay above SiCl₄ on 5 of the 5 fluorides that have both values, where the mark was 5 of 6. No single step's measured barrier was found. RPBE has no dispersion term, so can put a state that dispersion binds, as it does a large adsorbed molecule, far too high. The methods' agreement is therefore also counted without it. A search with twice the effort and another seed led DFT to a highest saddle or a product over 0.1 eV lower in 8 of 28 repeated cases (by up to 1.19 eV), and to another sort of outcome in 3. On bare oxides alone, it found a lower one in 4 of 7. "], "members": [{"member": "Al(CH₃)₃", "note": "F* + Al(CH₃)₃ → CH₃* + AlF(CH₃)₂. Al goes to a terminal F of the same Hf atom. The Al–F bond is already made at the path's start, and its forming may have a barrier. In r²SCAN+rVV10 this path's own products lie 1.2 eV above the saddle. No path was converged up to one of its minima, so a higher saddle may lie there. Its starting surface lies 0.2 eV above its lowest form. Its own record lists a doubt.", "r²SCAN+rVV10": -0.98, "HSE06-D3(BJ)": -0.87, "rev-vdW-DF2": -0.63, "RPBE": 0.36, "ωB97M-V": -0.98}, {"member": "AlCl(CH₃)₂", "note": "F* + AlCl(CH₃)₂ → CH₃* + AlFCl(CH₃). Al goes to a terminal F of the same Hf atom. The Al–F bond is already made at the path's start, and its forming may have a barrier. In r²SCAN+rVV10 this path's own products lie 1.2 eV above the saddle. No path was converged up to one of its minima, so a higher saddle may lie there. In r²SCAN+rVV10 another proposed path, which wasn't followed, has a saddle 0.5 eV lower. Its starting surface lies 0.2 eV above its lowest form. Its own record lists a doubt.", "r²SCAN+rVV10": -0.8, "HSE06-D3(BJ)": -0.66, "rev-vdW-DF2": -0.39, "RPBE": 0.73, "ωB97M-V": -0.78}, {"member": "Si(CH₃)₄", "note": "F* + Si(CH₃)₄ → CH₃* + SiF(CH₃)₃. Si goes to a terminal F of the same Hf atom. No path was converged up to one of its minima, so a higher saddle may lie there. Its starting surface lies 0.2 eV above its lowest form. Its own record lists a doubt.", "r²SCAN+rVV10": 1.21, "HSE06-D3(BJ)": 1.26, "rev-vdW-DF2": 1.34, "RPBE": 2.31, "ωB97M-V": 1.17}], "agreement": {"margin": 0.03, "all methods but RPBE": {"on_each_member's_sign": {"agree": 3, "disagree": 0}, "on_each_pair's_order": {"agree": 3, "disagree": 0}}, "all methods": {"on_each_member's_sign": {"agree": 1, "disagree": 2}, "on_each_pair's_order": {"agree": 3, "disagree": 0}}, "HSE06-D3(BJ) against r²SCAN+rVV10": {"on_each_member's_sign": {"agree": 3, "disagree": 0}, "on_each_pair's_order": {"agree": 3, "disagree": 0}, "mean_difference": 0.1, "mean_absolute_difference_as_percent_of_the_mean_size": 10.0, "mean_absolute_difference_in_changes_between_members_as_percent_of_their_mean_size": 4.1}, "rev-vdW-DF2 against r²SCAN+rVV10": {"on_each_member's_sign": {"agree": 3, "disagree": 0}, "on_each_pair's_order": {"agree": 3, "disagree": 0}, "mean_difference": 0.297, "mean_absolute_difference_as_percent_of_the_mean_size": 29.8, "mean_absolute_difference_in_changes_between_members_as_percent_of_their_mean_size": 12.8}, "ωB97M-V against r²SCAN+rVV10": {"on_each_member's_sign": {"agree": 3, "disagree": 0}, "on_each_pair's_order": {"agree": 3, "disagree": 0}, "mean_difference": -0.00667, "mean_absolute_difference_as_percent_of_the_mean_size": 2.0, "mean_absolute_difference_in_changes_between_members_as_percent_of_their_mean_size": 2.7}, "RPBE against r²SCAN+rVV10": {"on_each_member's_sign": {"agree": 1, "disagree": 2}, "on_each_pair's_order": {"agree": 3, "disagree": 0}, "mean_difference": 1.32, "mean_absolute_difference_as_percent_of_the_mean_size": 132.8, "mean_absolute_difference_in_changes_between_members_as_percent_of_their_mean_size": 19.6}}}, {"quantity": "the adsorption energy, in eV", "methods_and_checks": ["A model of a step in thermal atomic layer etching. Materials and reagents are varied systematically, so this pair needn't be a known or workable etch. A star marks what is bound to the surface. Each gas is the one written molecule, though some would condense or form dimers, as those of Al and Ga do strongly. Plane-wave PAW DFT on slabs in the DFT code, with no zero-point terms. A learned potential proposed the structures, r²SCAN+rVV10 converged them, and any other method is a single point on those. This sort missed our check against the temperatures at which chlorosilanes begin to exchange Cl for F on fluoride powders, which tests only an order. Over 14 cases, the path's highest point over the free reagent in r²SCAN+rVV10 put 16 of 22 like pairs (73%) in the measured order, where the mark was 75% and chance gives 50%. No other reagent or sort of surface was tested. Si(CH₃)₄, which doesn't react, lay above SiCl₄ on 5 of the 5 fluorides that have both values, where the mark was 5 of 6. No single step's measured barrier was found. RPBE has no dispersion term, so can put a state that dispersion binds, as it does a large adsorbed molecule, far too high. The methods' agreement is therefore also counted without it. A search with twice the effort and another seed led DFT to a highest saddle or a product over 0.1 eV lower in 8 of 28 repeated cases (by up to 1.19 eV), and to another sort of outcome in 3. On bare oxides alone, it found a lower one in 4 of 7. "], "members": [{"member": "Al(CH₃)₃", "note": "F* + Al(CH₃)₃ → CH₃* + AlF(CH₃)₂. The gas is bound as an adduct, by its Al to the surface's F. Its starting surface lies 0.2 eV above its lowest form. Its own record lists a doubt.", "r²SCAN+rVV10": -1.47, "HSE06-D3(BJ)": -1.46, "rev-vdW-DF2": -1.13, "RPBE": 0.03, "ωB97M-V": -1.47}, {"member": "AlCl(CH₃)₂", "note": "F* + AlCl(CH₃)₂ → CH₃* + AlFCl(CH₃). The gas is bound as an adduct, by its Al to the surface's F. Its starting surface lies 0.2 eV above its lowest form. Its own record lists a doubt.", "r²SCAN+rVV10": -2.01, "HSE06-D3(BJ)": -2.01, "rev-vdW-DF2": -1.64, "RPBE": -0.46, "ωB97M-V": -2.02}, {"member": "Si(CH₃)₄", "note": "F* + Si(CH₃)₄ → CH₃* + SiF(CH₃)₃. Its starting surface lies 0.2 eV above its lowest form. Its own record lists a doubt.", "r²SCAN+rVV10": -0.83, "HSE06-D3(BJ)": -0.86, "rev-vdW-DF2": -0.62, "RPBE": 0.3, "ωB97M-V": -0.85}], "agreement": {"margin": 0.03, "all methods but RPBE": {"on_each_member's_sign": {"agree": 3, "disagree": 0}, "on_each_pair's_order": {"agree": 3, "disagree": 0}}, "all methods": {"on_each_member's_sign": {"agree": 1, "disagree": 1, "too_close_to_tell": 1}, "on_each_pair's_order": {"agree": 3, "disagree": 0}}, "HSE06-D3(BJ) against r²SCAN+rVV10": {"on_each_member's_sign": {"agree": 3, "disagree": 0}, "on_each_pair's_order": {"agree": 3, "disagree": 0}, "mean_difference": -0.00667, "mean_absolute_difference_as_percent_of_the_mean_size": 0.9, "mean_absolute_difference_in_changes_between_members_as_percent_of_their_mean_size": 3.4}, "rev-vdW-DF2 against r²SCAN+rVV10": {"on_each_member's_sign": {"agree": 3, "disagree": 0}, "on_each_pair's_order": {"agree": 3, "disagree": 0}, "mean_difference": 0.307, "mean_absolute_difference_as_percent_of_the_mean_size": 21.3, "mean_absolute_difference_in_changes_between_members_as_percent_of_their_mean_size": 13.6}, "ωB97M-V against r²SCAN+rVV10": {"on_each_member's_sign": {"agree": 3, "disagree": 0}, "on_each_pair's_order": {"agree": 3, "disagree": 0}, "mean_difference": -0.01, "mean_absolute_difference_as_percent_of_the_mean_size": 0.7, "mean_absolute_difference_in_changes_between_members_as_percent_of_their_mean_size": 1.7}, "RPBE against r²SCAN+rVV10": {"on_each_member's_sign": {"agree": 1, "disagree": 1, "too_close_to_tell": 1}, "on_each_pair's_order": {"agree": 3, "disagree": 0}, "mean_difference": 1.39, "mean_absolute_difference_as_percent_of_the_mean_size": 97.0, "mean_absolute_difference_in_changes_between_members_as_percent_of_their_mean_size": 35.6}}}, {"quantity": "the reaction energy, in eV", "methods_and_checks": ["A model of a step in thermal atomic layer etching. Materials and reagents are varied systematically, so this pair needn't be a known or workable etch. A star marks what is bound to the surface. Each gas is the one written molecule, though some would condense or form dimers, as those of Al and Ga do strongly. Plane-wave PAW DFT on slabs in the DFT code, with no zero-point terms. A learned potential proposed the structures, r²SCAN+rVV10 converged them, and any other method is a single point on those. This sort missed our check against the temperatures at which chlorosilanes begin to exchange Cl for F on fluoride powders, which tests only an order. Over 14 cases, the path's highest point over the free reagent in r²SCAN+rVV10 put 16 of 22 like pairs (73%) in the measured order, where the mark was 75% and chance gives 50%. No other reagent or sort of surface was tested. Si(CH₃)₄, which doesn't react, lay above SiCl₄ on 5 of the 5 fluorides that have both values, where the mark was 5 of 6. No single step's measured barrier was found. RPBE has no dispersion term, so can put a state that dispersion binds, as it does a large adsorbed molecule, far too high. The methods' agreement is therefore also counted without it. A search with twice the effort and another seed led DFT to a highest saddle or a product over 0.1 eV lower in 8 of 28 repeated cases (by up to 1.19 eV), and to another sort of outcome in 3. On bare oxides alone, it found a lower one in 4 of 7. "], "members": [{"member": "Al(CH₃)₃", "note": "F* + Al(CH₃)₃ → CH₃* + AlF(CH₃)₂. The surfaces before and after are each in the lowest form that was found with the ligand on that atom, and not the path's own. Any moves count from a rebuilt surface, 0.24 eV below the prepared one in r²SCAN+rVV10, in which the Hf atom has moved 2.1 Å and has 6 F and 1 O as neighbours. r²SCAN+rVV10 chose those forms, and in RPBE the path's own starting surface is lower, and in RPBE the path's own product is lower. Its own record lists a doubt.", "r²SCAN+rVV10": 0.26, "rev-vdW-DF2": 0.27, "RPBE": 0.35, "HSE06-D3(BJ)": 0.25, "ωB97M-V": 0.24}, {"member": "AlCl(CH₃)₂", "note": "F* + AlCl(CH₃)₂ → CH₃* + AlFCl(CH₃). The surfaces before and after are each in the lowest form that was found with the ligand on that atom, and not the path's own. Any moves count from a rebuilt surface, 0.24 eV below the prepared one in r²SCAN+rVV10, in which the Hf atom has moved 2.1 Å and has 6 F and 1 O as neighbours. r²SCAN+rVV10 chose those forms, and in RPBE the path's own starting surface is lower, and in RPBE the path's own product is lower. Its own record lists a doubt.", "r²SCAN+rVV10": 0.42, "rev-vdW-DF2": 0.44, "RPBE": 0.51, "HSE06-D3(BJ)": 0.42, "ωB97M-V": 0.4}, {"member": "Si(CH₃)₄", "note": "F* + Si(CH₃)₄ → CH₃* + SiF(CH₃)₃. The surfaces before and after are each in the lowest form that was found with the ligand on that atom, and not the path's own. Any moves count from a rebuilt surface, 0.24 eV below the prepared one in r²SCAN+rVV10, in which the Hf atom has moved 2.1 Å and has 6 F and 1 O as neighbours. r²SCAN+rVV10 chose those forms, and in RPBE the path's own starting surface is lower, and in RPBE the path's own product is lower. Its own record lists a doubt.", "r²SCAN+rVV10": 0.73, "rev-vdW-DF2": 0.78, "RPBE": 0.83, "HSE06-D3(BJ)": 0.74, "ωB97M-V": 0.71}], "agreement": {"margin": 0.03, "all methods but RPBE": {"on_each_member's_sign": {"agree": 3, "disagree": 0}, "on_each_pair's_order": {"agree": 3, "disagree": 0}}, "all methods": {"on_each_member's_sign": {"agree": 3, "disagree": 0}, "on_each_pair's_order": {"agree": 3, "disagree": 0}}, "rev-vdW-DF2 against r²SCAN+rVV10": {"on_each_member's_sign": {"agree": 3, "disagree": 0}, "on_each_pair's_order": {"agree": 3, "disagree": 0}, "mean_difference": 0.0267, "mean_absolute_difference_as_percent_of_the_mean_size": 5.7, "mean_absolute_difference_in_changes_between_members_as_percent_of_their_mean_size": 8.5}, "HSE06-D3(BJ) against r²SCAN+rVV10": {"on_each_member's_sign": {"agree": 3, "disagree": 0}, "on_each_pair's_order": {"agree": 3, "disagree": 0}, "mean_difference": 0.0, "mean_absolute_difference_as_percent_of_the_mean_size": 1.4, "mean_absolute_difference_in_changes_between_members_as_percent_of_their_mean_size": 4.3}, "ωB97M-V against r²SCAN+rVV10": {"on_each_member's_sign": {"agree": 3, "disagree": 0}, "on_each_pair's_order": {"agree": 3, "disagree": 0}, "mean_difference": -0.02, "mean_absolute_difference_as_percent_of_the_mean_size": 4.3, "mean_absolute_difference_in_changes_between_members_as_percent_of_their_mean_size": 0.0}, "RPBE against r²SCAN+rVV10": {"on_each_member's_sign": {"agree": 3, "disagree": 0}, "on_each_pair's_order": {"agree": 3, "disagree": 0}, "mean_difference": 0.0933, "mean_absolute_difference_as_percent_of_the_mean_size": 19.9, "mean_absolute_difference_in_changes_between_members_as_percent_of_their_mean_size": 2.1}}}]}